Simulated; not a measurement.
{"formula": "Y6Sb2AsTe3", "space_group": "C2/m", "property": "electric field gradients and quadrupole couplings", "method": {"name": "r²SCAN+rVV10", "program": "dft", "known_error": "In our tests on 74 crystals, 83 quadrupole couplings of various elements lay typically 10% from the measured ones, and within 25% four times in five, though small ones can be far off."}, "notes": ["The gradients are for atoms at rest. Vzz is the tensor's principal value of largest size. A coupling is the size of eQVzz/h, for the isotope's tabulated quadrupole moment Q (Stone, IAEA, INDC(NDS)-0833, 2021). A site's number counts its element's sites in the structure's order.", "Spin–orbit coupling is left out, which can move the gradients at and beside Sb and Te. In our tests it moved some heavy elements' by next to nothing, and Bi's in Bi₂Se₃ by over half."], "caution": "Some of these results are doubtful; see the notes after them.", "structure": {"cell": {"a": 18.896, "b": 4.295, "c": 8.672, "beta": 103.69}, "sites": [["Y", "4i", 0.1543, 0, 0.0823], ["Y", "4i", 0.1676, 0, 0.5763], ["Y", "4i", 0.4991, 0, 0.7763], ["Sb", "4i", 0.3336, 0, 0.6679], ["As", "2a", 0, 0, 0], ["Te", "2c", 0, 0, 0.5], ["Te", "4i", 0.3303, 0, 0.1652]], "relaxed_in": "r²SCAN+rVV10", "starting_structure": "a calculated one from the Alexandria database"}, "values": {"sites": {"Y1": {"Vzz_1e21_V_per_m2": 0.73, "asymmetry": 0.68}, "Y2": {"Vzz_1e21_V_per_m2": 0.37, "asymmetry": 0.5}, "Y3": {"Vzz_1e21_V_per_m2": -0.71, "asymmetry": 0.61}, "Sb": {"Vzz_1e21_V_per_m2": 1.62, "asymmetry": 0.8, "isotope": "121Sb", "quadrupole_coupling_size_MHz": 21.3, "highest_NQR_line_MHz": 5.82}, "As": {"Vzz_1e21_V_per_m2": -1.98, "asymmetry": 0.19, "Vzz_axis": "at 16° to its shortest bond (to Y)", "isotope": "75As", "quadrupole_coupling_size_MHz": 14.9, "highest_NQR_line_MHz": 7.5}, "Te1": {"Vzz_1e21_V_per_m2": -3.71, "asymmetry": 0.93}, "Te2": {"Vzz_1e21_V_per_m2": 2.19, "asymmetry": 0.52}}}, "ground_state": {"method": "r²SCAN+rVV10", "program": "dft", "energy_above_hull_meV_per_atom": 10, "magnetic_order": "none"}, "notes_on_the_results": {"notes": ["By Löwdin's projections, As's p orbital along the axis of Vzz holds 1.35 electrons, and the two across it 1.35 each on average. These counts move charge from anions to cations, so they compare only between sites with like neighbours, and to about 0.03 electron. In our tests an imbalance of under 0.2 electron followed the gradient poorly.", "At Y1, Y2, Y3, Sb, Te1 and Te2, a coarser mesh of k-points may change the gradient by up to a quarter, or by 0.04 × 10²¹ V/m² where it is small.", "Where the asymmetry is near 1, Vzz's sign and axis say little."]}, "run_times": {"this_property": ["r²SCAN+rVV10 single point with electric field gradients, 2 runs (12 atoms): 20 s (288 k-points) and 32 s (600 k-points) on 16 vCPUs (AMD EPYC).", "r²SCAN+rVV10 single point (12 atoms, 288 k-points): 25 s on 16 vCPUs (AMD EPYC).", "Together these used 21 vCPU-minutes."]}}